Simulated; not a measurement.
{"formula": "C2H4Ba2F2O6S2", "space_group": "P2_1/c", "property": "refractive index and optical absorption", "method": {"name": "r²SCAN+rVV10 by independent particles, moved to HSE06's gap, without excitons, local fields, phonons or spin–orbit coupling", "program": "dft", "known_error": "In our tests on 54 crystals with direct gaps over 1.2 eV, it missed the refractive index measured below the gap by 3% on average, while Abbe numbers were about a quarter too high, and absorption near the edge was often only half the measured."}, "notes": ["The onsets share the error of HSE06's gap. In our tests on 19 crystals other than halides to which it gave over 6 eV, HSE06 missed the measured gap, mostly an edge of absorption, by 0.65 eV on average, and was usually too narrow.", "The remaining notes are on the crystal's structure and ground state.", "The gap in r²SCAN+rVV10 is typically 20 to 30% too narrow, by our tests."], "structure": {"cell": {"a": 10.692, "b": 6.62, "c": 6.8, "beta": 106.33}, "sites": [["Ba", "4e", 0.1156, 0.0289, 0.2841], ["H", "4e", 0.4334, 0.5462, 0.6692], ["H", "4e", 0.4404, 0.196, 0.0586], ["C", "4e", 0.441, 0.0337, 0.0326], ["O", "4e", 0.1853, 0.0408, 0.9124], ["O", "4e", 0.2987, 0.7414, 0.3039], ["O", "4e", 0.2991, 0.0958, 0.6576], ["S", "4e", 0.2956, 0.524, 0.3375], ["F", "4e", 0.0176, 0.7264, 0.0052]], "relaxed_in": "r²SCAN+rVV10", "starting_structure": "a measured one from the Crystallography Open Database"}, "values": {"refractive_index_at_long_wavelengths": 1.62, "electronic_permittivity": 2.62, "refractive_index_at_589_nm": 1.63, "refractive_index_at_589_nm_by_polarisation": {"at 38° from c": 1.62, "along b": 1.63, "at 22° from a": 1.64}, "birefringence_at_long_wavelengths": 0.019, "birefringence_at_589_nm": 0.019, "abbe_number": 76, "onset_of_direct_absorption_at_1_per_μm_eV": 8.33, "onset_above_band_gap_eV": 0.5, "onset_of_direct_absorption_at_10_per_μm_eV": 8.91, "direct_absorption_at_589_nm_per_μm": 0, "efficiency_of_an_ideal_solar_cell_0.5_μm_thick_by_direct_absorption_percent": 0.0}, "ground_state": {"method": "r²SCAN+rVV10", "program": "dft", "energy_above_hull_meV_per_atom": 105, "magnetic_order": "none"}, "notes_on_the_results": {"notes": ["Every transition is moved up by 1.26 eV, which makes the least direct gap 7.91 eV, as in HSE06. The band gap in HSE06 is 7.83 eV, and without phonons nothing is absorbed between the two.", "The transition across r²SCAN+rVV10's least direct gap, at Γ, is forbidden or nearly so: its Kane energy 2|p|²/m is under 0.01 eV. The first transition at that point whose mean Kane energy is 1 eV or more lies 0.96 eV higher.", "Direct absorption that is under 1 per μm, but can still matter in a thick piece, begins at the least direct gap of 7.91 eV.", "Some polarisation reaches 1 per μm at 8.25 eV, and at 8.44 eV all of them do, a spread of 0.18 eV. The first polarisation lies at 37° from a and the last at 47° from a, 83° apart.", "Up to 15 eV, the mean ε₂, smoothed, has a peak of 4.0 at 11.3 eV."]}, "run_times": {"this_property": ["HSE06 single point with band energies (36 atoms, 12 k-points, bands at 7 k-points): 35 s on 16 vCPUs (AMD EPYC).", "r²SCAN+rVV10 single point with independent-particle optics, 2 runs (36 atoms, 36 k-points): 26 s (1 k-point for the optics, 97 empty bands) and 6.7 min (136 empty bands) on 16 vCPUs (AMD EPYC).", "Together these used 2.1 vCPU-hours."]}}